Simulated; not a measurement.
{"formula": "Cu2ZnSiSe4", "space_group": "I-42m", "property": "band gap under pressure", "method": {"name": "r²SCAN, from cells of slightly less and more volume with the shape and atoms relaxed, at 0 K", "program": "dft", "known_error": "In our tests of r²SCAN on nine mostly stiff crystals without moments, the gap's dE/d ln V was on average 1.0 eV from the measured one and its dE/dP 7 meV per GPa, though a soft crystal's error per GPa can be many times that."}, "notes": ["The remaining notes are on the crystal's structure and ground state.", "r²SCAN puts Cu's and Ag's filled d levels too high, so such a compound's gap is typically 0.6 to 1.1 eV too narrow, and can close."], "structure": {"cell": {"a": 5.521, "c": 11.083}, "sites": [["Cu", "4d", 0, 0.5, 0.25], ["Zn", "2a", 0, 0, 0], ["Si", "2b", 0, 0, 0.5], ["Se", "8i", 0.2367, 0.2367, 0.3748]], "relaxed_in": "r²SCAN", "starting_structure": "a calculated one from the Materials Project"}, "values": {"gap_slope_with_pressure_meV_per_GPa": 60.1, "gap_slope_with_log_volume_eV": -4.32, "least_direct_gap_slope_with_log_volume_eV": -4.32, "hydrostatic_bulk_modulus_GPa": 71.9}, "ground_state": {"method": "r²SCAN", "program": "dft", "energy_above_hull_meV_per_atom": 6, "band_gap_eV": 0.8, "magnetic_order": "none"}, "notes_on_the_results": {"notes": ["With 2% less and more volume (steps of 0.02 in ln V), and the shape and atoms relaxed, the pressure changes by +1.51 and −1.37 GPa, which is a bulk modulus of 71.9 GPa. Each 1% of volume changes a by 0.33% and c by 0.33%.", "The r²SCAN gap changes by +87 meV when squeezed and by −86 meV when stretched, so dE/d ln V is −4.32 eV and dE/dP is 60.1 meV per GPa.", "The gap stays direct, so the least direct gap has nearly the same slope.", "The remaining notes are on the crystal's structure and ground state.", "Another structure of this formula, one from the Materials Project in space group I-4, lies 6 meV per atom below the crystal."]}, "run_times": {"this_property": ["r²SCAN relaxation in a fixed cell, 5 runs (8 atoms, 245 k-points): from 18 s to 41 s (both of those: 1 step) on 4 vCPUs (AMD EPYC), summing to 2.6 min.", "r²SCAN single point with band energies, 3 runs (8 atoms, 147 k-points, bands at 40 k-points): 22 to 26 s each on 4 vCPUs (AMD EPYC), summing to 74 s.", "Together these used 15 vCPU-minutes."]}}